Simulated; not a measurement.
{"formula": "LiCl", "space_group": "Fm-3m", "property": "the optical frequencies, with the atoms that move in each", "method": {"name": "lattice dynamics at Γ, starting from the crystal as relaxed in revPBE", "program": "our DFT code", "run_in": "revPBE", "as_run": ["Our DFT code calculated the vibrations at Γ by perturbation theory in revPBE, for the relaxed crystal."], "in_general": "The harmonic frequencies at the zone centre of the primitive cell are calculated in the ground state's own method and magnetic order, for a metal or an insulator. They leave out the longitudinal shift, anharmonicity and the rest of the zone, so they can't show that a crystal is stable. Against 15 or more crystals' measurements, r²SCAN's and HSE06's highest frequency was typically 2 or 3% off, more if soft. Our DFT code gives the force constants, or VASP the forces on displaced atoms, from which our own scripts take them. The scripts impose the crystal's symmetry and the acoustic sum rule, and find the modes."}, "notes": ["Our DFT code calculated the vibrations at Γ by perturbation theory in revPBE, for the relaxed crystal."], "values": {"lowest_optical_vibration_at_Γ_in_cm⁻¹": 137, "highest_vibration_at_Γ_without_the_longitudinal_shift_in_cm⁻¹": 137}, "structure": {"cell": {"a": 5.246}, "sites": [["Li", "4a", 0, 0, 0], ["Cl", "4b", 0.5, 0.5, 0.5]], "relaxed_in": "revPBE", "starting_structure": "a measured one from the Crystallography Open Database"}, "notes_on_the_results": {"notes": ["Optical vibrations at Γ in cm⁻¹: 137 (×3). Its kinetic energy is 84% Li and 16% Cl. In a polar crystal these are the transverse frequencies.", "Each element's frequency in cm⁻¹, if one of its atoms moved in every primitive cell, all in step, with the other atoms held, as a root mean square over sites and directions: Li 125 and Cl 55. That leaves out the forces between an atom and its own copies, the nearest 3.7 Å away, so an atom that moved alone could be far faster. The root mean square of all the frequencies at Γ, with the three acoustic ones as zero, is 97 cm⁻¹."]}, "run_times": {"this_calculation": ["Our DFT code, revPBE DFPT Γ-point phonons with their ground state (2 atoms, 6×6×6 k-mesh): 3 s on 4 vCPUs (Intel Xeon)."]}}